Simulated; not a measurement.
{"series": "Loss of OEt from Ta(OEt)Z4 as a radical, in the gas", "what_changes": "the ligand Z, which stays", "about": "These values are gathered from the members' own records, and the series may have further members that aren't given here. A pair of members is compared in the methods that have both. The methods disagree on it if two put it in opposite orders, each by more than any stated margin, and it's otherwise too close to tell if one is within that margin. Signs are counted likewise. A percentage is null where the mean size is within the margin. Agreement between methods doesn't show that they're right.", "quantities": [{"quantity": "the reaction's enthalpy at 298 K, in kJ/mol", "methods_and_checks": ["Single points, in Gaussian bases, on PBE0-D3(BJ) structures, with shared vibrational and spin–orbit terms. CCSD(T) is in a triple-zeta basis, with MP2's correction to quadruple zeta. A member may never have been made. The check that follows covers only the members that are marked as within it. On 30 measured transition metals' bond enthalpies (nearly all to F, Cl or methyl, and none of them to Zr or Hf), ωB97M-V is off by a mean of 18 kJ/mol (4.8%), and passes the marks that were set beforehand."], "members": [{"member": "TaF4(OEt) (Z = F)", "ωB97M-V": 435.4, "PBE0-D3(BJ)": 424.9, "r²SCAN-D4": 429.6, "ωB97M(2)": 450.1, "CCSD(T)": 458.4}, {"member": "TaCl4(OEt) (Z = Cl)", "note": "ωB97M-V's reaction energy is 26 kJ/mol below CCSD(T)'s 423 (both electronic), so the main value is unsure.", "ωB97M-V": 379.0, "PBE0-D3(BJ)": 374.8, "r²SCAN-D4": 381.6, "ωB97M(2)": 400.5, "CCSD(T)": 405.2}, {"member": "Ta(OEt)5 (Z = OEt, ethoxo)", "ωB97M-V": 428.8, "PBE0-D3(BJ)": 412.7, "r²SCAN-D4": 415.9, "ωB97M(2)": 443.0}], "agreement": {"margin": 4.0, "all methods": {"on_each_member's_sign": {"agree": 3, "disagree": 0}, "on_each_pair's_order": {"agree": 3, "disagree": 0}}, "PBE0-D3(BJ) against ωB97M-V": {"on_each_member's_sign": {"agree": 3, "disagree": 0}, "on_each_pair's_order": {"agree": 3, "disagree": 0}, "mean_difference": -10.3, "mean_absolute_difference_as_percent_of_the_mean_size": 2.5, "mean_absolute_difference_in_changes_between_members_as_percent_of_their_mean_size": 21.1}, "r²SCAN-D4 against ωB97M-V": {"on_each_member's_sign": {"agree": 3, "disagree": 0}, "on_each_pair's_order": {"agree": 3, "disagree": 0}, "mean_difference": -5.37, "mean_absolute_difference_as_percent_of_the_mean_size": 1.7, "mean_absolute_difference_in_changes_between_members_as_percent_of_their_mean_size": 27.5}, "ωB97M(2) against ωB97M-V": {"on_each_member's_sign": {"agree": 3, "disagree": 0}, "on_each_pair's_order": {"agree": 3, "disagree": 0}, "mean_difference": 16.8, "mean_absolute_difference_as_percent_of_the_mean_size": 4.1, "mean_absolute_difference_in_changes_between_members_as_percent_of_their_mean_size": 12.9}, "CCSD(T) against ωB97M-V": {"on_each_member's_sign": {"agree": 2, "disagree": 0}, "on_each_pair's_order": {"agree": 1, "disagree": 0}, "mean_difference": 24.6, "mean_absolute_difference_as_percent_of_the_mean_size": 6.0, "mean_absolute_difference_in_changes_between_members_as_percent_of_their_mean_size": 5.7}}}, {"quantity": "the length of the bond that breaks, in Å", "methods_and_checks": ["Relaxed in PBE0-D3(BJ), in the DFT code. On 33 measured gas-phase bond lengths, PBE0-D3(BJ) is off by a mean of 0.009 Å (0.5%), and passes the marks that were set beforehand."], "members": [{"member": "TaF4(OEt) (Z = F)", "PBE0-D3(BJ)": 1.832}, {"member": "TaCl4(OEt) (Z = Cl)", "PBE0-D3(BJ)": 1.816}, {"member": "Ta(OEt)5 (Z = OEt, ethoxo)", "PBE0-D3(BJ)": 1.917}]}]}